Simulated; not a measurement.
{"formula": "BeAl2O4", "space_group": "Pnma", "property": "elastic stiffness", "method": {"name": "r²SCAN, from the stresses under strains of about 1% with the atoms relaxed, at 0 K", "program": "our DFT code", "known_error": "In our tests of r²SCAN on semiconductors and insulators without moments, the bulk modulus was typically 6% from the measured one (167 crystals), and the shear modulus 4%, mostly too high (57)."}, "notes": ["The constants are the independent ones, in Voigt's notation, with x along a and y in the plane of a and b.", "The first three moduli are a polycrystal's, as Hill's means of Reuss's and Voigt's bounds, and they give the sound speeds and the Debye temperature. The hydrostatic bulk modulus is a single crystal's, in the limit of zero pressure. The minimum conductivity is Cahill's estimate of what vibrations alone would carry in the same solid fully disordered, at high temperature, and isn't the crystal's.", "An elastically stable crystal can still have unstable vibrations.", "The remaining notes are on the crystal's structure and ground state.", "The gap in r²SCAN is typically 20 to 30% too narrow, by our tests."], "values": {"bulk_modulus_GPa": 236, "shear_modulus_GPa": 163, "young_modulus_GPa": 398, "poisson_ratio": 0.22, "elastically_stable": true, "elastic_constants_GPa": {"C11": 445, "C12": 126, "C13": 109, "C22": 472, "C23": 103, "C33": 532, "C44": 149, "C55": 155, "C66": 148}, "density_g_per_cm3": 3.71, "hydrostatic_bulk_modulus_GPa": 236, "bulk_modulus_bounds_GPa": [236, 236], "shear_modulus_bounds_GPa": [162, 165], "universal_anisotropy_index": 0.08, "bulk_over_shear_modulus": 1.44, "young_moduli_along_x_y_z_GPa": [399, 426, 494], "linear_compressibilities_along_x_y_z_per_TPa": [1.52, 1.43, 1.29], "longitudinal_sound_speed_km_per_s": 11.1, "transverse_sound_speed_km_per_s": 6.64, "mean_sound_speed_km_per_s": 7.35, "debye_temperature_K": 1088, "minimum_lattice_thermal_conductivity_W_per_m_K": 3.4}, "measured": ["The measured bulk modulus is 242 GPa, by x-ray diffraction under pressure (Hazen, Physics and Chemistry of Minerals, 1987).", "The measured isotropic shear modulus is 160 GPa, from the elastic constants, on a single crystal (Wang et al., Journal of Geophysical Research, 1975).", "The measured transverse speed of sound is 6.56 km/s, from the elastic constants, on a single crystal (Wang et al., Journal of Geophysical Research, 1975).", "The measured elastic constants include C₁₁ = 438.7 GPa, C₁₂ = 128 GPa, C₁₃ = 125 GPa, C₃₃ = 527.7 GPa, C₄₄ = 145.8 GPa and C₆₆ = 144.4 GPa, on a single crystal (Wang et al., Journal of Geophysical Research, 1975). In this crystal's measurements the axes have been renamed where needed, so that they should be the calculated cell's. The papers may name them otherwise.", "A bulk modulus that is fitted to volumes under pressure depends on how fast the fit lets it rise with pressure, and can be off by several per cent. At room temperature it also tends to lie below its value at 0 K.", "Crystals usually soften as they warm, so a modulus that is measured at room temperature tends to lie below the true one at 0 K.", "Measured: Debye temperature 1072.1 K (olivine, 298 K, from elastic constants, ultrasonic pulse).", "Measured: Poisson's ratio 0.3.", "Measured: Young's modulus 446 GPa.", "Measured: bulk modulus 240 GPa (single crystal, aggregate average of measured single-crystal elastic constants).", "Measured: bulk modulus 242 GPa (high-pressure X-ray diffraction).", "Measured: density 3.71 g/cm³ (chrysoberyl).", "Measured: density 3.76 g/cm³ (chrysoberyl, 298 K).", "Measured: density 3.6997 g/cm³ (chrysoberyl, orthorhombic, X-ray).", "Measured: longitudinal speed of sound 11.011 km/s (olivine, 298 K, Hill average from single-crystal constants, ultrasonic pulse).", "Measured: shear modulus 160 GPa (chrysoberyl, single crystal, 298 K, isotropic average).", "Measured: transverse speed of sound 6.529 km/s (olivine, 298 K, Hill average from single-crystal constants, ultrasonic pulse)."], "structure": {"cell": {"a": 9.403, "b": 5.473, "c": 4.422}, "sites": [["Be", "4c", 0.0925, 0.25, 0.4328], ["Al", "4a", 0, 0, 0], ["Al", "4c", 0.2726, 0.25, 0.9948], ["O", "4c", 0.0903, 0.25, 0.7868], ["O", "4c", 0.4333, 0.25, 0.2411], ["O", "8d", 0.1632, 0.0157, 0.2568]], "relaxed_in": "r²SCAN", "starting_structure": "a measured one from the Crystallography Open Database"}, "ground_state": {"method": "r²SCAN", "program": "our DFT code", "energy_above_hull_meV_per_atom": 0, "magnetic_order": "none"}, "notes_on_the_results": {"notes": ["The remaining notes are on the crystal's structure and ground state.", "An estimate puts this formula's other structure higher. It rests on a stored DFT result in ABINIT's r²SCAN, shifted by a fit to the scale of our DFT code's r²SCAN. Only the shift depends on a structure that a learned potential relaxed."]}, "run_times": {"this_property": ["Our DFT code, r²SCAN relaxation in a fixed cell for the elastic constants (28 atoms, 80 k-points, 5 steps): 30 s on 4 vCPUs (Intel Xeon 6975P-C).", "Our DFT code, r²SCAN relaxation in a fixed cell for the elastic constants, 3 runs (28 atoms, 80 k-points): from 3 s (5 steps) to 3 s (4 steps) on one H100 GPU, summing to 10 s.", "Our DFT code, r²SCAN relaxation in a fixed cell for the elastic constants, 2 runs (28 atoms, 80 k-points, 5 steps): 10 to 19 s each on 16 vCPUs.", "Together these used 9.7 vCPU-minutes and 10 s of an H100."]}}